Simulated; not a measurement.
{"property": "hyperfine couplings of a paramagnetic defect, as ESR and ENDOR would see them", "host": "wurtzite GaN", "formula": "GaN", "defect": "Ca on a site of Ga next to P on a site of N", "symbol": "Ca_Ga–P_N", "charge": 0, "spin_S": "1/2", "method": "Every coupling is calculated by DFT, and not measured, in the plane-wave PAW program VASP 6.6.1 (a patched build), with the tensors as in Szász, Hornos, Marsman and Gali (Phys. Rev. B 88, 075202). Each is under its method's name: the screened hybrid HSE06; DD-PBE0, an unscreened hybrid with a share of 1/ε∞ = 0.184 of exact exchange (with ε∞ from r²SCAN in our DFT code); the meta-GGA r²SCAN; or the GGA PBEsol. With less exact exchange a trapped carrier tends to spread further. The cell has 156 sites, on r²SCAN's lattice from our DFT code, with the Γ point alone, a cutoff of 405 eV and the PAW files Ca_sv_GW, Ga_d_GW, N and P_GW. The starting structure and the spin came from an earlier search over sites, shapes and spins, in r²SCAN and HSE06 in our DFT code. HSE06 relaxed it at that spin, aiming at forces under 0.05 eV/Å. Each method was then made self-consistent at that one structure and spin, from HSE06's orbitals. To show the one k-point's error, which is probably smaller in the hybrids, PBEsol was also run on a 2×2×2 Monkhorst–Pack mesh. The contact term includes VASP's perturbative term for the core's polarisation at N, which VASP finds with a GGA's potential in every method. It leaves out the frozen core's polarisation at Ca, Ga and P. The calculation is scalar-relativistic, with no spin–orbit coupling, and so has no g shift and no orbital term. It has no vibrations either. Nuclear spins, moments and abundances are from EasySpin's table, after Stone (IAEA INDC(NDS)-0658 and 0650).", "lab_check": "For nuclei other than transition-metal guests' own, the method passed its check against 73 measured couplings of 45 centres: HSE06's median error in a coupling's size was 7%, with 65 within 30%. DD-PBE0's was 7%, r²SCAN's 10% and PBEsol's 19%. HSE06's median error in 16 measured quadrupole couplings' sizes was 8%, and 58 of 71 centres had the point group of their source's model. Signs weren't checked, and many of the measured values were read from abstracts or from others' tables. Another 8 measured centres have no finished calculation.", "known_error": "In tests in HSE06 on a few centres, the largest coupling of the atom with the most spin changed by up to 7% in a cell twice as large (5 centres, in SiC, AlN, Si₃N₄ and HfO₂), by up to 3% with a higher cutoff and finer grids (9 centres), and by under 1% when relaxed further (10). In the first two of those tests, weaker couplings changed by up to 11% and 6%. All of those were at the Γ point. For five more centres in smaller cells of InGaZnO₄, In₂O₃ and ZnO, three of them at a mean-value point, the higher cutoff and finer grids changed none by over 4%. In narrower gaps the spin reaches further, and the errors are larger: for Se⁺ in Si, in PBEsol, 512 sites on a mesh changed the nearest Si's coupling by about 20%, and a weaker one by over a factor of two. Each PAW file was tested on a few small radicals or free ions, against all-electron X2C in PySCF in the same functional, with the coupling's operator by our own code. Each isotope below has VASP's error in a for the worst test with s-like spin, and for the worst with pure p or d spin, whose a comes from polarisation alone, where there was such a test. Those errors are percentages of the all-electron HSE06 value, and a positive one lies on the side away from zero. With p or d spin, much of r²SCAN's and PBEsol's difference from HSE06 in a is this error in the core's treatment, so b and the atoms' spins compare the functionals more fairly. The field gradients weren't tested in that way. Quadrupole couplings of B, Zn, Ga, Ge and In may be somewhat off. Searching 61 defects again, with three times the random moves, found a lower state at 7 of their 183 stable charges (4%).", "definitions": "Couplings are for H = S·A·I, with the state's whole spin S, and include the sign of the isotope's magnetic moment. The isotropic part a is the contact term. The axial part b is half of the dipolar principal value of largest size, so an axial tensor has a + 2b along its axis and a − b across it. At g = 2, 28.0 MHz splits a line by 1 mT. Vzz is the electric field gradient's principal value of largest size, and η is |Vxx − Vyy|/|Vzz|. In the methods other than HSE06, b and Vzz are from the principal values whose axes lie nearest to HSE06's. An atom's spin is the net spin, in electrons, of all the space that is nearer to it than to any other atom, so a vacancy's is shared among its neighbours. The parts by angular momentum are those within its PAW sphere, which misses much of a diffuse orbital and can take in some of a neighbour's. Places are in Å from the defect's middle. They and the axes are in the Cartesian frame of the primitive cell below. A small v is a vacancy.", "structure_in_HSE06": {"in_words": "One Ca lies 0.53 Å from a 4-fold site of Ga, with 4 N at 2.18 to 2.58 Å and 1 P at 2.61 Å. One P lies on a 4-fold site of N, with 3 Ga at 2.23 Å and 1 Ca at 2.61 Å. Those two atoms are 2.61 Å apart.", "atoms_as_element_x_y_z_spin": ["Ca 0.01 0.00 -1.30 0.09", "P -0.01 0.00 1.30 0.63", "N 1.89 -1.09 -1.51 0.02", "N 0.00 2.18 -1.51 0.02", "N -1.88 -1.08 -1.51 0.02", "Ga -1.87 -1.07 1.87 0.00", "Ga 0.00 2.15 1.87 0.00", "Ga 1.86 -1.07 1.87 0.00", "N 0.01 0.01 -3.89 0.01"]}, "spin_on_all_atoms_by_element": {"HSE06": {"Ca": 0.09, "Ga": 0.02, "N": 0.26, "P": 0.63}, "DD-PBE0": {"Ca": 0.08, "Ga": 0.03, "N": 0.28, "P": 0.61}, "r²SCAN": {"Ca": 0.08, "Ga": 0.01, "N": 0.31, "P": 0.59}, "PBEsol": {"Ca": 0.07, "Ga": 0.04, "N": 0.39, "P": 0.5}, "PBEsol on the mesh": {"Ca": 0.08, "Ga": 0.04, "N": 0.36, "P": 0.52}}, "isotopes": {"³¹P": {"I": "1/2", "γ/2π_MHz/T": 17.251, "natural_abundance_percent": 100.0, "tests_on_radicals": {"with s-like spin": {"all_electron_a_in_HSE06_MHz": 1159, "VASP's_error_percent": {"HSE06": 2, "r²SCAN": -4, "PBEsol": 3}}, "with pure p spin": {"all_electron_a_in_HSE06_MHz": 131, "VASP's_error_percent": {"HSE06": 14, "r²SCAN": -21, "PBEsol": 31}}, "VASP's_error_in_b_in_HSE06_percent": -1}}, "⁴³Ca": {"I": "7/2", "γ/2π_MHz/T": -2.869, "Q_barn": -0.0408, "natural_abundance_percent": 0.135, "tests_on_radicals": {"with s-like spin": {"all_electron_a_in_HSE06_MHz": -299, "VASP's_error_percent": {"HSE06": 2, "r²SCAN": 3, "PBEsol": 3}}, "VASP's_error_in_b_in_HSE06_percent": -3}}, "⁶⁹Ga": {"I": "3/2", "γ/2π_MHz/T": 10.248, "Q_barn": 0.171, "natural_abundance_percent": 60.108, "tests_on_radicals": {"with s-like spin": {"all_electron_a_in_HSE06_MHz": 1783, "VASP's_error_percent": {"HSE06": -1, "r²SCAN": -3, "PBEsol": 0}}, "with pure p spin": {"all_electron_a_in_HSE06_MHz": -310, "VASP's_error_percent": {"HSE06": 22, "r²SCAN": 31, "PBEsol": 5}}, "VASP's_error_in_b_in_HSE06_percent": -2}}, "¹⁴N": {"I": "1", "γ/2π_MHz/T": 3.078, "Q_barn": 0.02044, "natural_abundance_percent": 99.632, "tests_on_radicals": {"with s-like spin": {"all_electron_a_in_HSE06_MHz": 127, "VASP's_error_percent": {"HSE06": 2, "r²SCAN": 13, "PBEsol": 5}}, "with pure p spin": {"all_electron_a_in_HSE06_MHz": 26.2, "VASP's_error_percent": {"HSE06": 6, "r²SCAN": 67, "PBEsol": 22}}, "VASP's_error_in_b_in_HSE06_percent": 3}}}, "about_the_shells": "No symmetry was imposed on the runs. The approximate point group has those of the crystal's operations that keep the nearby atoms within 0.07 Å (0.2 Å in a flexible network, if its bonds match), and the main spins and their couplings within 15%, in HSE06 or on a mesh if one was run. Spins and tensors are averaged over it, since the supercell and its k-point often have less symmetry than the defect. Where they split like nuclei by more than that, the group found is too low. A shell is the nuclei of one element that lie about as far from the defect's middle and whose principal values match within about 5% of the largest, by symmetry or by chance. Its values are their mean, and its place, neighbours and axis are those of one of them. Only the defect's own atoms, those with the most spin and the most strongly coupled are given, and none that lies nearly as close to the defect's image in the next cell. The values are for one frozen structure, whose spin can be gathered on fewer atoms than ESR finds. A real centre that hops or tunnels between like distortions shows their average, and one on another of the host's sites may differ.", "approximate_point_group": "C3v", "shells": [{"nucleus": "³¹P", "count": 1, "role": "the defect's own and the one with the most spin in HSE06", "place_Å": "-0.01 0.00 1.30", "neighbours": "3 Ga at 2.23 Å and 1 Ca at 2.61 Å", "spin_on_each_atom": {"HSE06": 0.634, "DD-PBE0": 0.614, "r²SCAN": 0.59, "PBEsol": 0.5, "PBEsol on the mesh": 0.518}, "spin_in_its_sphere_in_HSE06": {"s": 0.012, "p": 0.369, "d": 0.001}, "isotropic_a_MHz": {"HSE06": 102, "DD-PBE0": 85.5, "r²SCAN": 177, "PBEsol": 99.6, "PBEsol on the mesh": 101}, "axial_b_MHz": {"HSE06": 244, "DD-PBE0": 237, "r²SCAN": 226, "PBEsol": 194, "PBEsol on the mesh": 201}, "principal_values_in_HSE06_MHz": [589, -142, -142], "axis_of_b_in_HSE06": "0.00 0.00 1.00"}, {"nucleus": "⁴³Ca", "count": 1, "role": "the defect's own", "place_Å": "0.01 0.00 -1.30", "from_the_nearest_atom_with_the_most_spin_Å": 2.61, "neighbours": "4 N at 2.18 to 2.58 Å and 1 P at 2.61 Å", "spin_on_each_atom": {"HSE06": 0.086, "DD-PBE0": 0.084, "r²SCAN": 0.082, "PBEsol": 0.075, "PBEsol on the mesh": 0.078}, "spin_in_its_sphere_in_HSE06": {"s": 0.009, "p": 0.01, "d": 0.036}, "isotropic_a_MHz": {"HSE06": -21.9, "DD-PBE0": -18.8, "r²SCAN": -19.4, "PBEsol": -7.59, "PBEsol on the mesh": -9.22}, "axial_b_MHz": {"HSE06": -5.74, "DD-PBE0": -5.62, "r²SCAN": -5.46, "PBEsol": -4.77, "PBEsol on the mesh": -4.84}, "principal_values_in_HSE06_MHz": [-33.4, -16.2, -16.2], "axis_of_b_in_HSE06": "0.00 0.00 1.00", "quadrupole_coupling_eQVzz/h_MHz": {"HSE06": -7.43, "DD-PBE0": -7.31, "r²SCAN": -6.87, "PBEsol": -6.6, "PBEsol on the mesh": -6.69}, "η_in_HSE06": 0.0}, {"nucleus": "⁶⁹Ga", "count": 3, "place_Å": "1.86 -1.07 1.87", "from_the_nearest_atom_with_the_most_spin_Å": 2.23, "neighbours": "3 N at 1.91 to 1.95 Å and 1 P at 2.23 Å", "spin_on_each_atom": {"HSE06": 0.004, "DD-PBE0": 0.005, "r²SCAN": 0.003, "PBEsol": 0.007, "PBEsol on the mesh": 0.007}, "spin_in_its_sphere_in_HSE06": {"s": -0.003, "p": -0.004, "d": 0.006}, "isotropic_a_MHz": {"HSE06": -54.4, "DD-PBE0": -51.8, "r²SCAN": -52.4, "PBEsol": -38.3, "PBEsol on the mesh": -39.9}, "axial_b_MHz": {"HSE06": 1.49, "DD-PBE0": 1.54, "r²SCAN": 1.09, "PBEsol": 1.84, "PBEsol on the mesh": 1.9}, "principal_values_in_HSE06_MHz": [-56.2, -55.6, -51.4], "axis_of_b_in_HSE06": "0.84 -0.48 0.26", "quadrupole_coupling_eQVzz/h_MHz": {"HSE06": 18.5, "DD-PBE0": 18.1, "r²SCAN": 16.9, "PBEsol": 16.0, "PBEsol on the mesh": 16.3}, "η_in_HSE06": 0.64}, {"nucleus": "¹⁴N", "count": 3, "place_Å": "1.63 -0.94 3.80", "from_the_nearest_atom_with_the_most_spin_Å": 3.13, "neighbours": "4 Ga at 1.95 to 1.97 Å", "spin_on_each_atom": {"HSE06": 0.06, "DD-PBE0": 0.062, "r²SCAN": 0.065, "PBEsol": 0.064, "PBEsol on the mesh": 0.064}, "spin_in_its_sphere_in_HSE06": {"s": 0.003, "p": 0.043}, "isotropic_a_MHz": {"HSE06": 7.56, "DD-PBE0": 7.01, "r²SCAN": 8.57, "PBEsol": 5.56, "PBEsol on the mesh": 5.59}, "core's_part_of_a_in_HSE06_MHz": -3.21, "axial_b_MHz": {"HSE06": 3.27, "DD-PBE0": 3.34, "r²SCAN": 3.52, "PBEsol": 3.3, "PBEsol on the mesh": 3.27}, "principal_values_in_HSE06_MHz": [14.1, 4.33, 4.26], "axis_of_b_in_HSE06": "0.45 -0.26 0.86", "quadrupole_coupling_eQVzz/h_MHz": {"HSE06": 0.44, "DD-PBE0": 0.44, "r²SCAN": 0.45, "PBEsol": 0.45, "PBEsol on the mesh": 0.43}, "η_in_HSE06": 0.09}, {"nucleus": "⁶⁹Ga", "count": 1, "place_Å": "-0.01 0.00 4.37", "from_the_nearest_atom_with_the_most_spin_Å": 3.06, "neighbours": "4 N at 1.96 to 1.97 Å", "spin_on_each_atom": {"HSE06": 0.001, "DD-PBE0": 0.001, "r²SCAN": -0.001, "PBEsol": 0.002, "PBEsol on the mesh": 0.002}, "spin_in_its_sphere_in_HSE06": {"s": -0.001, "p": -0.004}, "isotropic_a_MHz": {"HSE06": -11.0, "DD-PBE0": -8.24, "r²SCAN": -10.9, "PBEsol": -1.53, "PBEsol on the mesh": -1.17}, "axial_b_MHz": {"HSE06": 0.3, "DD-PBE0": 0.32, "r²SCAN": 0.17, "PBEsol": 0.48, "PBEsol on the mesh": 0.56}, "principal_values_in_HSE06_MHz": [-11.3, -11.3, -10.4], "axis_of_b_in_HSE06": "0.00 0.00 1.00", "quadrupole_coupling_eQVzz/h_MHz": {"HSE06": 1.12, "DD-PBE0": 1.08, "r²SCAN": 1.3, "PBEsol": 1.04, "PBEsol on the mesh": 1.12}, "η_in_HSE06": 0.0}, {"nucleus": "⁶⁹Ga", "count": 6, "place_Å": "-1.62 2.78 4.43", "from_the_nearest_atom_with_the_most_spin_Å": 4.48, "neighbours": "4 N at 1.94 to 1.95 Å", "spin_on_each_atom": {"HSE06": 0.001, "DD-PBE0": 0.002, "r²SCAN": 0.001, "PBEsol": 0.002, "PBEsol on the mesh": 0.002}, "spin_in_its_sphere_in_HSE06": {"p": 0.001, "d": 0.001}, "isotropic_a_MHz": {"HSE06": -6.99, "DD-PBE0": -6.93, "r²SCAN": -8.97, "PBEsol": -6.46, "PBEsol on the mesh": -5.48}, "axial_b_MHz": {"HSE06": 1.14, "DD-PBE0": 1.21, "r²SCAN": 1.23, "PBEsol": 1.31, "PBEsol on the mesh": 1.38}, "principal_values_in_HSE06_MHz": [-8.31, -7.94, -4.7], "axis_of_b_in_HSE06": "0.93 -0.31 -0.17", "quadrupole_coupling_eQVzz/h_MHz": {"HSE06": 3.36, "DD-PBE0": 3.36, "r²SCAN": 3.26, "PBEsol": 3.17, "PBEsol on the mesh": 3.2}, "η_in_HSE06": 0.15}, {"nucleus": "⁶⁹Ga", "count": 3, "place_Å": "1.70 -0.98 -3.41", "from_the_nearest_atom_with_the_most_spin_Å": 5.11, "neighbours": "4 N at 1.91 to 2.01 Å", "spin_on_each_atom": {"HSE06": 0.001, "DD-PBE0": 0.001, "r²SCAN": 0.001, "PBEsol": 0.001, "PBEsol on the mesh": 0.001}, "spin_in_its_sphere_in_HSE06": {"p": 0.001}, "isotropic_a_MHz": {"HSE06": -4.28, "DD-PBE0": -4.6, "r²SCAN": -5.5, "PBEsol": -6.25, "PBEsol on the mesh": -5.24}, "axial_b_MHz": {"HSE06": 0.74, "DD-PBE0": 0.85, "r²SCAN": 1.02, "PBEsol": 1.41, "PBEsol on the mesh": 1.28}, "principal_values_in_HSE06_MHz": [-5.07, -4.97, -2.79], "axis_of_b_in_HSE06": "0.31 -0.18 0.94", "quadrupole_coupling_eQVzz/h_MHz": {"HSE06": 13.9, "DD-PBE0": 13.7, "r²SCAN": 13.3, "PBEsol": 13.1, "PBEsol on the mesh": 13.0}, "η_in_HSE06": 0.26}, {"nucleus": "¹⁴N", "count": 3, "place_Å": "1.89 -1.09 -1.51", "from_the_nearest_atom_with_the_most_spin_Å": 3.56, "neighbours": "3 Ga at 1.88 to 1.91 Å and 1 Ca at 2.18 Å", "spin_on_each_atom": {"HSE06": 0.015, "DD-PBE0": 0.017, "r²SCAN": 0.02, "PBEsol": 0.028, "PBEsol on the mesh": 0.027}, "spin_in_its_sphere_in_HSE06": {"s": 0.001, "p": 0.011}, "isotropic_a_MHz": {"HSE06": 0.99, "DD-PBE0": 0.91, "r²SCAN": 1.41, "PBEsol": 0.8, "PBEsol on the mesh": 0.86}, "core's_part_of_a_in_HSE06_MHz": -0.79, "axial_b_MHz": {"HSE06": 0.91, "DD-PBE0": 1.0, "r²SCAN": 1.17, "PBEsol": 1.46, "PBEsol on the mesh": 1.36}, "principal_values_in_HSE06_MHz": [2.81, 0.1, 0.08], "axis_of_b_in_HSE06": "-0.59 0.34 0.73", "quadrupole_coupling_eQVzz/h_MHz": {"HSE06": -2.94, "DD-PBE0": -2.93, "r²SCAN": -2.94, "PBEsol": -2.8, "PBEsol on the mesh": -2.79}, "η_in_HSE06": 0.11}], "agreement_between_methods": {"about": "Each is against HSE06. The overlap is 1 − Σ|s − s′|/Σ(|s| + |s′|) over all atoms, and is 1 where their spins are the same. The counts and the mean are over the shells above that have a principal value of 5 MHz or more in HSE06, and the mean is of the changes' sizes, in the principal value whose axis lies nearest to that of HSE06's largest.", "DD-PBE0": {"overlap_of_the_atoms'_spins": 0.98, "shells_with_the_same_sign_of_a": "7 of 7", "same_strongest_shell": true, "mean_change_in_the_largest_principal_value_percent": 8}, "r²SCAN": {"overlap_of_the_atoms'_spins": 0.94, "shells_with_the_same_sign_of_a": "7 of 7", "same_strongest_shell": true, "mean_change_in_the_largest_principal_value_percent": 12}, "PBEsol": {"overlap_of_the_atoms'_spins": 0.86, "shells_with_the_same_sign_of_a": "7 of 7", "same_strongest_shell": true, "mean_change_in_the_largest_principal_value_percent": 34}}, "host_crystal": {"space_group": "P6_3mc", "primitive_cell_Å": ["3.1839 0.0000 0.0000", "-1.5920 2.7574 0.0000", "0.0000 0.0000 5.1846"], "supercell_matrix": [[3, -1, 1], [-2, -3, 2], [1, -2, -2]], "nearest_image_Å": 12.6}, "run_times": ["a rough start in PBEsol or PBEsol+U, an HSE06 relaxation, and the couplings in HSE06 and then in the three other methods, and in PBEsol on a mesh, in VASP (156 atoms): 6,617 s on 32 vCPUs (AMD EPYC)."]}